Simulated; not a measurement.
{"formula": "Sr6IrIn2", "space_group": "P2_1/c", "property": "Bader charges", "method": {"name": "r²SCAN, with Bader's analysis of the density", "program": "our DFT code", "known_error": "In our tests on over 100 crystals, our DFT code's and VASP's mean charges of an element differed by 0.01 e in the median, and by about 0.3 e at most, in perchlorates, where our DFT code's match a calculation with all the electrons."}, "notes": ["A Bader charge is not an oxidation state: in a salt it's usually smaller, and in an alloy it also counts how the atoms share the space.", "Our own script averages the atoms' charges, and gives any maximum of the density on a bond between two like atoms of a non-metal or metalloid to those atoms.", "Electrons between the atoms, as in an electride, count as an atom's unless the density has a maximum there.", "The values leave out spin–orbit coupling.", "The remaining notes are on the crystal's structure and ground state.", "r²SCAN can give a metal moments that are too large, or that the real one lacks, and can choose the wrong order."], "values": {"mean_charges_e": {"Sr": 1.16, "Ir": -2.31, "In": -2.33}, "mean_basin_volumes_Å3": {"Sr": 28.5, "Ir": 45.9, "In": 75.6}}, "structure": {"cell": {"a": 7.415, "b": 9.074, "c": 13.129, "beta": 123.53}, "sites": [["Sr", "4e", 0.139, 0.033, 0.2512], ["Sr", "4e", 0.2017, 0.7035, 0.0585], ["Sr", "4e", 0.3836, 0.1573, 0.0548], ["Ir", "2a", 0, 0, 0], ["In", "4e", 0.2919, 0.1104, 0.7411]], "relaxed_in": "r²SCAN", "starting_structure": "a calculated one from the Alexandria database"}, "ground_state": {"method": "r²SCAN", "program": "our DFT code", "energy_above_hull_meV_per_atom": 65, "magnetic_order": "ferromagnetic"}, "run_times": {"this_property": ["Our DFT code, r²SCAN single point with Bader charges (18 atoms, 144 k-points, spin-polarised): 6.4 min on 16 vCPUs (Intel Xeon)."]}}